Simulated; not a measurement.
{"formula": "Nd2(XeF2)5(AsF6)6", "space_group": "C2/m", "property": "band gap", "method": {"name": "HSE06, without phonons or spin–orbit coupling, but for the values that name the coupling", "program": "our DFT code", "known_error": "In our tests on ten ionic halides to which it gave 4 to 6 eV, HSE06 was 1.1 to 2.6 eV narrower than the measured band gap."}, "notes": ["Real 4f levels can lie within the gap, and absorb light below it.", "Coordinates of k are in the reciprocal axes of the conventional cell.", "The remaining notes are on the crystal's structure and ground state.", "Nd is calculated as trivalent, with its 4f electrons held in the core, so their moment and levels are left out. Its PAW file is pslibrary's, regenerated with an added f projector that was set by agreement with VASP.", "The ground state's values with spin–orbit coupling are our DFT code's without it, plus the changes that VASP finds in r²SCAN, since our DFT code can't add it with our PAW files that hold 4f electrons in the core."], "caution": "The crystal's structure or ground state is in some doubt; see the notes after the results.", "values": {"band_gap_eV": 4.83, "gap_type": "direct", "valence_top_at": "zone-boundary point k = (1, 0, −0.5)", "conduction_bottom_at": "zone-boundary point k = (1, 0, −0.5)", "least_direct_gap_eV": 4.83, "band_gap_with_spin_orbit_eV": 4.69, "least_direct_gap_with_spin_orbit_eV": 4.69}, "structure": {"cell": {"a": 34.478, "b": 5.804, "c": 9.942, "beta": 103.99}, "sites": [["Nd", "4i", 0.1179, 0, 0.3013], ["As", "4i", 0.3223, 0, 0.4415], ["As", "4i", 0.3679, 0, 0.9723], ["As", "4i", 0.4657, 0, 0.6741], ["Xe", "2a", 0, 0, 0], ["Xe", "4i", 0.0922, 0, 0.7049], ["Xe", "4i", 0.2247, 0, 0.1286], ["F", "4i", 0.0533, 0, 0.1377], ["F", "4i", 0.0717, 0, 0.8715], ["F", "4i", 0.1173, 0, 0.5346], ["F", "4i", 0.1771, 0, 0.2248], ["F", "4i", 0.2685, 0, 0.035], ["F", "4i", 0.2765, 0, 0.4795], ["F", "4i", 0.3246, 0, 0.8427], ["F", "4i", 0.3703, 0, 0.4199], ["F", "4i", 0.4132, 0, 0.0903], ["F", "4i", 0.4593, 0, 0.4984], ["F", "4i", 0.4662, 0, 0.8481], ["F", "8j", 0.0002, 0.282, 0.698], ["F", "8j", 0.0738, 0.2897, 0.3506], ["F", "8j", 0.1125, 0.2902, 0.126], ["F", "8j", 0.1498, 0.2831, 0.9417], ["F", "8j", 0.1619, 0.2905, 0.4221], ["F", "8j", 0.1914, 0.2831, 0.6775]], "relaxed_in": "r²SCAN+rVV10", "starting_structure": "a measured one from the Crystallography Open Database"}, "ground_state": {"method": "r²SCAN+rVV10", "program": "our DFT code", "energy_above_hull_meV_per_atom": 0, "band_gap_eV": 3.55, "band_gap_with_spin_orbit_eV": 3.41, "magnetic_order_without_4f_moments": "none"}, "notes_on_the_results": {"notes": ["The valence bands are as high at the zone-boundary point k = (1, 0, 0), to within 0.01 eV.", "The gap with spin–orbit coupling is HSE06's, less the 0.14 eV that the coupling takes from the gap in VASP's r²SCAN on this structure. That is only an estimate, and may be too wide, since VASP's band edges weren't searched for. The least direct gap with it is estimated in the same way. The coupling can't be added in our DFT code, since our PAW files with 4f electrons in the core are only scalar-relativistic.", "The remaining notes are on the crystal's structure and ground state.", "The ground state's band edges weren't searched for again with spin–orbit coupling, so its gap with that may be too wide."]}, "run_times": {"this_property": ["Our DFT code, HSE06 single point with band energies (59 atoms, 6 k-points, bands at 4 k-points): 6.1 min on 32 vCPUs (AMD EPYC)."]}}